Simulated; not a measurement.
{"step": "Rh(CH2CHCH2)2* + O* → Rh(CH2CHCH2)* + CH2CH(CH2)O*", "face": "Rh(211)", "about": "Part of a network of reactions for the thermal atomic layer deposition of Rh on itself. The slab was cut from the crystal at rev-vdW-DF2's lattice (a = 3.811 Å), and is 8.4 Å thick, with its lowest 50% of atoms held. It has (111) terraces three atoms wide, between (100) steps. In rev-vdW-DF2's tests of this slab with Cl, CO and an adatom, a finer k-mesh than the energies' moved an energy of adsorption by up to 0.02 eV (1.3%), a wider cell (where the site was the same) by 0.006 eV (0.4%), and more held layers by 0.03 eV (1.7%), where the percentages are of those energies' mean size. The clean slab has no moment in rev-vdW-DF2, but r²SCAN+rVV10 has a magnetic state that is 2 meV an atom lower, which isn't used.", "method": "Plane-wave PAW DFT in our DFT code. rev-vdW-DF2 made the structures and vibrations, from starts that learned potentials proposed, and r²SCAN+rVV10, optB88-vdW and RPBE are single points on those structures. optB88-vdW is close kin to rev-vdW-DF2, so their agreement shows little, and RPBE has no dispersion, so it binds large fragments too weakly. A star marks what is adsorbed. Each fragment is alone in its cell on a clean face, where a film that grows is crowded and rough. Energies are electronic, with no zero-point energy unless they say so. The slab is Rh72, with its lowest 36 atoms held, in a cell of 1.07 nm² by 25 Å, with a dipole correction. Its k-mesh is 2×2 shifted for structures and 3×3 for energies, which are extrapolated from a Gaussian smearing of 0.2 eV. Each energy had a search for lower electronic states. rev-vdW-DF2's also tested for a magnet, and the other methods have spin only where it found one. Wavenumbers are with the slab held still, so by the reduced mass the stretch of a bond to one of its atoms is too low, by up to about half where that atom is much the lighter. Reactants and products are each at their lowest found, and apart, from runs that aren't among those timed here. Atoms count as bonded within 1.22 times the sum of their covalent radii plus 0.1 Å, and hollows of different stacking aren't told apart.", "search": "The learned potential PET-MAD began 64 scans, and refined the lowest. Another learned potential climbed from 32 copies of the lowest tops. DFT tried 5 of the lowest paths, and a lower one may exist. Moves between sites and conformers are taken to be faster than the step. One calculator jumped between all these structures, which is the likely cause of any warning on its trajectory's energy.", "known_errors": ["Against 15 barriers of small molecules on Ru, Rh, Ir and NiAl, derived from measurements (three are those of functionals that match molecular beams, one of them RPBE), the mean absolute error was 0.41 eV (46% of the mean size) in rev-vdW-DF2, 0.50 (55%) in r²SCAN+rVV10, 0.35 (39%) in optB88-vdW and 0.16 (18%) in RPBE. On average rev-vdW-DF2 put the 7 from the gas 0.56 eV (77%) too low, the 5 splittings on the surface 0.29 eV (31%) too low and the 3 recombinations 0.28 eV (22%) too high. In rev-vdW-DF2, 29 differences between them of over 0.2 eV (0.87 on average) were 58% off, and 86% had the right sign. So rev-vdW-DF2 missed our pass mark (0.2 eV and 25%, with differences under 50% off and 85% right in sign). RPBE met it. Trends between faces are barely tested. No measured case had a halogen, a precursor or a large ligand, or was on Mo or a silicide.", "In all 26 whole reactions that were checked against tabulated enthalpies (of metal halides, carbonyls and RuO₄), all four methods put the way from the gaseous precursor to the film too far uphill, by a mean 1.6 to 1.9 eV a molecule (47% to 57% of the mean size). Their spread doesn't show this error, and how it's shared among the steps is unknown.", "A random 162 steps were searched again on PET-MAD alone, about three times as hard and from another seed. In rev-vdW-DF2 its top was over 0.1 eV lower (about 14% of a typical barrier) in 24, and that much higher in 11. Only 10 of the lower ones were converged saddles that lead to the products, and those were at most 0.5 eV lower.", "As a test of the program alone, VASP made r²SCAN+rVV10 single points on the same structures for 1099 steps of smaller fragments without spin. Its barriers differed from our DFT code's by a mean 0.004 eV (0.6% of their mean size), and by at most 0.03."], "outcome": "On the lowest proposed path DFT couldn't converge this step's saddle, so the barrier is only an estimate, which may be too high or too low. The top is no stationary point: DFT relaxed it with its reacting coordinates held where PET-MAD's path was highest, and with springs on any other bond within the adsorbate that was about to part. Its distances from the slab were held too, as a first relaxation slid away from that point or was otherwise unsound. ", "reaction_energy_eV": {"rev-vdW-DF2": 0.84, "r²SCAN+rVV10": 0.85, "optB88-vdW": 0.85, "RPBE": 0.89, "range": "0.05 eV, 6% of their mean size (0.01 eV without RPBE)", "signs": "agree"}, "in_rev-vdW-DF2": {"apart": {"Rh(CH2CHCH2)2*": "Rh to 5 Rh; C to 2 Rh (×2); H to 1 Rh (×2); C to 1 Rh", "O*": "O to 2 Rh", "Rh(CH2CHCH2)*": "Rh to 5 Rh; C to 1 Rh (×2); C to 2 Rh", "CH2CH(CH2)O*": "C to 1 Rh (×2); O to 2 Rh"}, "at_the_top": {"bonds_to_the_slab_Å": {"Rh1–Rh(s)": [2.7, 2.71, 2.76, 2.78, 2.88], "C5–Rh(s)": [2.09], "O18–Rh(s)": [1.99, 2.01, 2.03]}, "own_bonds_Å": {"Rh1–C2": 2.19, "Rh1–C5": 2.54, "C2–C5": 1.47, "Rh1–C7": 2.23, "C5–C7": 1.46, "Rh1–C10": 2.31, "Rh1–C13": 2.16, "C10–C13": 1.41, "Rh1–C15": 2.18, "C13–C15": 1.42}, "bader_charge_e": -0.72, "bader_charges_e": {"Rh1": 0.3, "C2": -0.12, "C5": -0.09, "C7": -0.12, "C10": -0.12, "C13": -0.07, "C15": -0.09, "O18": -0.77}, "work_function_eV": {"clean": 5.15, "with_it": 4.39}, "d_band_centre_of_the_bonded_atoms_when_clean_eV": -1.77, "largest_move_of_a_slab_atom_Å": 0.1, "wavenumbers_cm-1": "47i 60 66 85 113 133 157 175 220 257 289 324 338 339 343 376 383 430 494 499 646 675 712 746 759 881 895 901 911 922 938 953 989 993 1008 1136 1161 1196 1263 1355 1387 1419 1432 1461 2702 2854 2909 2952 2956 3014 3017 3029 3097 3103"}}, "run_times": ["a search for a fragment's poses with the learned potential PET-MAD (89 atoms): 781 s on 16 vCPUs (AMD EPYC).", "a search for a step's saddles with the learned potential PET-MAD (90 atoms): 4,781 s on 16 vCPUs (AMD EPYC).", "rev-vdW-DF2 search for a saddle and its ends in our DFT code, with the learned potential PET-MAD choosing the steps, 2 runs (90 atoms): 1,239 to 5,269 s each on 16 vCPUs (AMD EPYC).", "rev-vdW-DF2 relaxation of a slab in our DFT code (72 atoms): 34 s on 16 vCPUs (AMD EPYC).", "rev-vdW-DF2 single point on a slab in our DFT code, with a search for lower electronic states, 3 runs (72 to 90 atoms): 25 to 1,002 s each on 16 vCPUs (AMD EPYC, Intel Xeon).", "r²SCAN+rVV10 single point on a slab in our DFT code, with a search for lower electronic states, 2 runs (72 to 90 atoms): 122 to 253 s each on 16 vCPUs (AMD EPYC).", "optB88-vdW single point on a slab in our DFT code, with a search for lower electronic states, 2 runs (72 to 90 atoms): 38 to 58 s each on 16 vCPUs (AMD EPYC).", "RPBE single point on a slab in our DFT code, with a search for lower electronic states, 2 runs (72 to 90 atoms): 29 to 56 s each on 16 vCPUs (AMD EPYC).", "searches for saddles and their ends with a learned potential, and not DFT (90 atoms): 25 s on one shared H100.", "rev-vdW-DF2 relaxation of a held top in our DFT code, with the learned potential PET-MAD choosing the steps (90 atoms): 129 s on 16 vCPUs (AMD EPYC).", "rev-vdW-DF2 force constants of an adsorbate by finite differences in our DFT code, 3 runs (90 atoms): 703 to 943 s each on 16 vCPUs (AMD EPYC, Intel Xeon)."]}